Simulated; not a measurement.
{"formula": "Cs2Au2UTe4", "space_group": "C2/m", "property": "Bader charges", "method": {"name": "r²SCAN+rVV10, with Bader's analysis of the density", "program": "our DFT code", "known_error": "In our tests on over 100 crystals, our DFT code's and VASP's mean charges of an element differed by 0.01 e in the median, and by about 0.3 e at most, in perchlorates, where our DFT code's match a calculation with all the electrons."}, "notes": ["Sites are numbered by element in the order of the structure's list, and are given only where an element's atoms differ by 0.05 e or more.", "A Bader charge is not an oxidation state: in a salt it's usually smaller, and in an alloy it also counts how the atoms share the space.", "Our own script averages the atoms' charges, and gives any maximum of the density on a bond between two like atoms of a non-metal or metalloid to those atoms.", "Electrons between the atoms, as in an electride, count as an atom's unless the density has a maximum there.", "The values leave out spin–orbit coupling.", "The remaining notes are on the crystal's structure and ground state.", "A partly filled 5f shell has several states in r²SCAN, and a calculation can end in one that is up to 0.1 eV per atom above the lowest, with another gap and another ranking of the magnetic orders. In our tests, r²SCAN's volumes for metals with moments on uranium ran from 4% too small to 7% too large.", "DFT can miss strong correlation in the 5f bands of uranium, so the real states at the Fermi level may be quite different.", "r²SCAN+rVV10 can give a metal moments that are too large, or that the real one lacks, and can choose the wrong order."], "caution": "The crystal's structure or ground state is in some doubt; see the notes after the results.", "structure": {"cell": {"a": 18.765, "b": 4.607, "c": 8.246, "beta": 112.26}, "sites": [["Cs", "4i", 0.1449, 0, 0.612], ["Au", "4i", 0.3723, 0, 0.7917], ["U", "2a", 0, 0, 0], ["Te", "4i", 0.1834, 0, 0.1394], ["Te", "4i", 0.4903, 0, 0.2469]], "relaxed_in": "r²SCAN+rVV10", "starting_structure": "a calculated one from the Alexandria database"}, "values": {"mean_charges_e": {"Cs": 0.78, "Au": -0.47, "U": 1.77, "Te": -0.6}, "charges_of_unlike_sites_e": {"Te1": -0.46, "Te2": -0.74}, "mean_basin_volumes_Å3": {"Cs": 39.1, "Au": 29.0, "U": 22.0, "Te": 42.9}}, "ground_state": {"method": "r²SCAN+rVV10", "program": "our DFT code", "energy_above_hull_meV_per_atom": 23, "magnetic_order": "antiferromagnetic", "kind_of_order_is_decided_in_this_method": false}, "notes_on_the_results": {"notes": ["The remaining notes are on the crystal's structure and ground state.", "The ground state's moments on uranium are the spins alone, without the orbital moments that spin–orbit coupling brings. The real moments on uranium, and their order, may be quite different, and in many such metals they vanish.", "The magnetic order is undecided, since the lowest states are too close to rank with confidence."]}, "run_times": {"this_property": ["Our DFT code, r²SCAN+rVV10 single point with Bader charges (18 atoms, 144 k-points, spin-polarised): 3.8 min on 16 vCPUs (AMD EPYC)."]}}